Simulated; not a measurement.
{"formula": "Co2NiSi", "space_group": "Fm-3m", "property": "band gap", "method": {"name": "HSE06, without phonons or spin–orbit coupling", "program": "dft", "known_error": "In our tests HSE06 closed several narrow gaps, of up to 0.3 eV, and an optical one of 0.75 eV. A zero can also be false where the real crystal has a lower symmetry."}, "notes": ["The remaining notes are on the crystal's structure and ground state.", "r²SCAN puts the magnetic metals Cr, Fe and Co too low in energy beside many of their compounds, so one that has been made can seem unstable, most of all where that element is among its competing phases.", "r²SCAN can give a metal moments that are too large, or that the real one lacks, and can choose the wrong order."], "values": {"band_gap_eV": 0.0}, "structure": {"cell": {"a": 5.535}, "sites": [["Co", "8c", 0.25, 0.25, 0.25], ["Ni", "4a", 0, 0, 0], ["Si", "4b", 0.5, 0.5, 0.5]], "relaxed_in": "r²SCAN", "starting_structure": "a calculated one from the Alexandria database"}, "ground_state": {"method": "r²SCAN", "program": "dft", "energy_above_hull_meV_per_atom": 72, "band_gap_eV": 0.0, "magnetic_order": "ferromagnetic"}, "notes_on_the_results": {"notes": ["It isn't counted as a half-metal in HSE06: the minority spin has a gap of 1.01 eV, but the Fermi level lies at or beyond its upper edge."]}, "run_times": {"this_property": ["HSE06 single point with band energies (4 atoms, 7×7×7 k-mesh, bands at 10 k-points, spin-polarised): 11 s on 16 vCPUs (AMD EPYC).", "HSE06 single point (4 atoms, 7×7×7 k-mesh, spin-polarised): 11 s on 16 vCPUs (AMD EPYC).", "Together these used 5.9 vCPU-minutes."]}}